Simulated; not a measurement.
{"case": "W in place of Ti at the interface of C54-TiSi₂(111) on Si(001)", "method": "The results below are calculated by density functional theory, and not measured. Each follows the name of its functional. The learned potential PET-MAD relaxed 249 starting structures. From its lowest, r²SCAN in our DFT code (PAW, 500 eV, Gaussian smearing of 0.1 eV) relaxed 10 to 0.02 eV/Å on a shifted 3×2 k-mesh, and gave the listed sites' values on 6×4. The slab has a dipole correction. Its two ends are held, at the distance that PET-MAD's relaxation or else the clean cell gave, unless r²SCAN's stress across it was over 0.3 GPa and so reset that. HSE06, also in our DFT code, ran on the whole cell at r²SCAN's structures. Its value is its difference from r²SCAN on 3×2, added to r²SCAN's. Taking that on 2×1 instead moves the energies and shifts that are given by up to 0.02 eV. For 3 of HSE06's sites our DFT code warned that a state with a gap or unpaired electrons might lie lower, which wasn't pursued. Band edges are the bulk crystal's in the same functional, placed in the cell by the potential at its atoms. For the lower density, only each region's lowest site, and any undistorted rival of a distorted one, were relaxed again by r²SCAN in a wider cell, with spin where they had it and values on 3×3. The meshes leave a change of under about 0.03 eV between the densities unresolved. A site has spin only where a moment is given. Nothing has spin–orbit coupling.", "check_against_measurements": "This method failed its check against measurements: r²SCAN missed 14 segregation and partition energies at silicides and germanides by 0.46 eV (root mean square), against 0.28 eV for guessing zero, though nearly all of those rest on one study each and about half weren't at equilibrium. Its shifts at the lowest site missed 22 measured changes in the effective barrier, mostly at unknown densities of dopant, by 0.26 eV, against 0.29 eV for guessing no change, and had the right sign for only 11 of the 15 that were 0.1 eV or more. No measurement tested the segregation energy from the semiconductor's interior, which site is lowest, the barriers themselves, or any value in HSE06 or at the lower density.", "numerical_checks": "In 24 cases at contacts, r²SCAN single points in VASP came within 0.08 eV of our DFT code's for one segregation energy each and any shift, and a finer k-mesh moved those by up to 0.04 eV. A longer search found no lower site for that energy but for a form of Se in Si that only a dense sheet can take. A slab thinner by a fifth moved four dopants' energies at one contact by up to 0.07 eV from the semiconductor's interior and 0.13 eV from the metal's.", "limits": "This is one ordered interface at 0 K, with one dopant atom in each cell. It has no steps, dislocations, vacancies, clusters or second phases, which can dominate a real sample, and nothing tests whether so much of the dopant would dissolve.", "interface": "Calculated figures here are r²SCAN's, unless another method is named. C54-TiSi₂ (space group Fddd, with a = 8.23, b = 4.78 and c = 8.52 Å before straining) is laid with its (111) face on Si(001), and its [1 0 −1] direction along the semiconductor's [1 1 0]. The semiconductor has r²SCAN's own lattice, and the contact is strained to fit it, by −2.5% along that direction and +1.2% across it, with a shear strain of 1.3%. That leaves it under a mean compression of 1.7 GPa, which a relaxed film lacks. That stress raises a dopant's energy inside the contact by about 0.05 eV for each 5 Å³ that it adds, and does the opposite for one that shrinks the crystal. This orientation was picked because it fits a small cell, and needn't be the one in which a real film grows. The Si ends in a plane of 6 Si, with 2 bonds between those atoms. The next plane has 1 Si, and the one over it 4 Ti and 3 Si. At the interface, 1 Si lies off the contact's own sites, and is counted with it. The bonds from the semiconductor to the contact, up to 1.2 times the sum of the covalent radii, are 19 Si–Ti of 2.52 to 3.12 Å and 5 Si–Si of 2.36 to 2.57 Å. The slab has 30 Å of the semiconductor under 16 Å of the contact. The contact's far face is held on the strained crystal's sites, and is bare. Hydrogen closes every bond of the semiconductor's far face. The learned potential PET-MAD searched over where each crystal ends and how the two lie, with single atoms of Ti and Si added or removed, and r²SCAN relaxed 10 of its lowest structures. The lowest of those was taken. Short anneals with that potential then found no lower arrangement of the same atoms. The search may have missed a lower structure, and kept only abrupt ones, so any mixing or further reaction of the two crystals is left out. The structure wasn't compared with a measured one.", "definitions": "The segregation energy is that of the cell with W on the lowest site found at the interface, less that with it on the lowest found in one side's interior, both in place of Ti. It is negative where the dopant prefers the interface, which reaches from about 4.0 Å under the boundary to 3.9 Å over it. The boundary is the height at which Si, below, meets C54-TiSi₂. The energies in sites count from that lowest site at the interface. Every cell is neutral and has one dopant, so in an interior too the dopants form a sheet. Its carriers can pass to the other side, 1 to 2 nm away, so that reference isn't a bulk crystal's at a set Fermi level. The shift is the doped cell's barrier for electrons less the clean cell's, from the electrostatic potential at the deep atoms of each side, so that it includes any band bending in the first 1 to 2 nm. The barrier for holes changes by as much the other way. A barrier lies between the Fermi level and a band edge of bulk Si, and is negative where the Fermi level is in that band. W was also tried in place of Si or as an interstitial, with DFT only where the potential put that near the lowest. Sites that replace different atoms are compared at the chemical potentials that the crystals Si and TiSi₂ set.", "dopant_density_in_1e14_per_cm2": 1.12, "segregation_energy_eV": {"from the interior of C54-TiSi₂": {"r2SCAN": -0.03, "HSE06": -0.03}}, "electron_barrier_shift_eV": {"r2SCAN": -0.02, "HSE06": -0.03}, "lowest_site_at_the_interface": {"relaxed_in": "r2SCAN", "place": "the third atomic layer of C54-TiSi₂", "sort": "in place of Ti", "height_over_the_boundary_A": 1.9, "neighbours": "9 Si at 2.49 to 2.74 Å and 4 Ti at 3.11 to 3.26 Å", "replaces_atom": 182}, "barriers_eV": {"r2SCAN": {"clean": {"for electrons": 0.34, "for holes": 0.44}, "doped": {"for electrons": 0.32, "for holes": 0.46}}, "HSE06": {"clean": {"for electrons": 0.49, "for holes": 0.66}, "doped": {"for electrons": 0.46, "for holes": 0.69}}}, "at_a_lower_density_in_r2SCAN": {"dopant_density_in_1e14_per_cm2": 0.56, "segregation_energy_eV": {"from the interior of C54-TiSi₂": -0.03}, "electron_barrier_shift_eV": -0.01, "neighbours_at_the_interface": "9 Si at 2.49 to 2.74 Å and 4 Ti at 3.12 to 3.27 Å"}, "over_all_sorts_of_site_in_r2SCAN": {"lowest_sort": {"at the interface": "in place of Ti", "inside Si": "as an interstitial", "inside C54-TiSi₂": "in place of Ti"}, "segregation_energy_eV": {"from the interior of Si": -4.35, "from the interior of C54-TiSi₂": -0.03}, "electron_barrier_shift_eV": -0.02}, "sites": [{"relaxed_in": "r2SCAN", "place": "the interior of Si", "sort": "as an interstitial", "height_over_the_boundary_A": -14.2, "neighbours": "10 Si at 2.44 to 2.75 Å", "counts_as_the_interface": false, "energy_eV": {"r2SCAN": 4.35}}, {"relaxed_in": "r2SCAN", "place": "the third atomic layer of C54-TiSi₂", "sort": "in place of Ti", "height_over_the_boundary_A": 1.8, "neighbours": "9 Si at 2.50 to 2.78 Å and 4 Ti at 3.06 to 3.30 Å", "replaces_atom": 152, "counts_as_the_interface": true, "energy_eV": {"r2SCAN": 0.25}, "electron_barrier_shift_eV": {"r2SCAN": -0.03}}, {"relaxed_in": "r2SCAN", "place": "the third atomic layer of C54-TiSi₂", "sort": "in place of Ti", "height_over_the_boundary_A": 1.8, "neighbours": "9 Si at 2.47 to 3.00 Å and 4 Ti at 3.06 to 3.23 Å", "replaces_atom": 162, "counts_as_the_interface": true, "energy_eV": {"r2SCAN": 0.4}, "electron_barrier_shift_eV": {"r2SCAN": -0.01}}, {"relaxed_in": "r2SCAN", "place": "the third atomic layer of C54-TiSi₂", "sort": "in place of Ti", "height_over_the_boundary_A": 1.9, "neighbours": "9 Si at 2.49 to 2.79 Å and 4 Ti at 3.14 to 3.36 Å", "replaces_atom": 172, "counts_as_the_interface": true, "energy_eV": {"r2SCAN": 0.13, "HSE06": 0.15}, "electron_barrier_shift_eV": {"r2SCAN": 0.02, "HSE06": 0.02}}, {"relaxed_in": "r2SCAN", "place": "the third atomic layer of C54-TiSi₂", "sort": "in place of Ti", "height_over_the_boundary_A": 1.9, "neighbours": "9 Si at 2.49 to 2.74 Å and 4 Ti at 3.11 to 3.26 Å", "replaces_atom": 182, "counts_as_the_interface": true, "energy_eV": {"r2SCAN": 0.0, "HSE06": 0.0}, "electron_barrier_shift_eV": {"r2SCAN": -0.02, "HSE06": -0.03}}, {"relaxed_in": "r2SCAN", "place": "the interior of C54-TiSi₂", "sort": "in place of Ti", "height_over_the_boundary_A": 8.4, "neighbours": "10 Si at 2.52 to 2.79 Å and 4 Ti at 3.07 to 3.25 Å", "replaces_atom": 208, "counts_as_the_interface": false, "energy_eV": {"r2SCAN": 0.03, "HSE06": 0.03}}], "change_in_an_electrons_potential_energy": {"about": "In r²SCAN, with the dopant on that lowest site: the median over the other atoms in slices of 4 Å, against the deep atoms of Si.", "height_over_the_boundary_A": [-30, -26, -22, -18, -14, -10, -6, -2, 2, 6, 10, 14], "eV": [0.0, 0.0, 0.0, 0.0, 0.0, 0.0, 0.0, 0.0, -0.02, 0.01, 0.02, 0.02]}, "structures": {"about": "Cartesian positions in Å, both relaxed in r²SCAN. The doped one has the lowest site at the interface, and began from PET-MAD's relaxed structure. Atoms count from 1.", "cell": [[7.6993, 0.0, 0.0], [0.0, 11.5489, 0.0], [0.0, 0.0, 60.6625]], "boundary_z": 38.3, "held_atoms": [1, 2, 9, 10, 17, 18, 25, 26, 33, 34, 41, 42, 49, 50, 51, 52, 53, 54, 55, 56, 57, 58, 59, 60, 203, 204, 205, 206, 219, 220, 221, 222, 235, 236, 237, 238, 251, 252, 253, 254], "clean": ["Si 1.613 9.619 7.873", "Si 1.961 11.544 9.159", "Si 3.881 7.694 10.517", "Si 3.844 9.618 11.877", "Si 5.769 5.768 13.237", "Si 5.772 7.693 14.598", "Si 7.697 3.843 15.958", "Si 7.697 5.767 17.319", "Si 1.613 1.920 7.873", "Si 1.961 3.844 9.159", "Si 3.881 11.543 10.518", "Si 3.844 1.919 11.877", "Si 5.769 9.618 13.237", "Si 5.772 11.542 14.598", "Si 7.697 7.692 15.958", "Si 7.697 9.617 17.319", "Si 1.613 5.769 7.873", "Si 1.961 7.694 9.159", "Si 3.881 3.844 10.517", "Si 3.844 5.769 11.877", "Si 5.769 1.918 13.237", "Si 5.772 3.843 14.597", "Si 7.697 11.542 15.958", "Si 7.697 1.918 17.319", "Si 5.462 9.619 7.874", "Si 5.810 11.544 9.159", "Si 0.032 7.694 10.517", "Si 7.694 9.618 11.877", "Si 1.920 5.768 13.237", "Si 1.922 7.693 14.597", "Si 3.847 3.843 15.957", "Si 3.847 5.767 17.319", "Si 5.462 1.920 7.873", "Si 5.811 3.844 9.159", "Si 0.032 11.543 10.517", "Si 7.694 1.919 11.877", "Si 1.920 9.618 13.237", "Si 1.922 11.542 14.597", "Si 3.847 7.692 15.958", "Si 3.847 9.617 17.319", "Si 5.462 5.769 7.874", "Si 5.810 7.694 9.159", "Si 0.032 3.844 10.517", "Si 7.694 5.769 11.877", "Si 1.920 1.918 13.237", "Si 1.922 3.843 14.597", "Si 3.847 11.542 15.958", "Si 3.847 1.918 17.318", "H 0.140 9.620 7.670", "H 2.180 9.618 6.500", "H 0.139 1.919 7.671", "H 2.179 1.920 6.500", "H 0.139 5.769 7.670", "H 2.180 5.769 6.500", "H 6.028 9.619 6.500", "H 3.989 9.619 7.672", "H 3.989 1.919 7.672", "H 6.028 1.919 6.500", "H 6.028 5.769 6.500", "H 3.989 5.769 7.673", "Si 1.922 1.918 18.679", "Si 1.922 3.842 20.042", "Si 3.847 11.541 21.400", "Si 3.848 1.915 22.763", "Si 5.773 9.617 24.120", "Si 5.771 11.537 25.488", "Si 7.699 7.697 26.848", "Si 7.698 9.619 28.219", "Si 1.932 5.773 29.555", "Si 1.918 7.683 30.941", "Si 3.842 3.825 32.275", "Si 1.922 5.766 18.680", "Si 1.922 7.691 20.041", "Si 3.847 3.842 21.404", "Si 3.848 5.766 22.766", "Si 5.772 1.914 24.126", "Si 5.774 3.837 25.489", "Si 7.696 11.537 26.847", "Si 0.001 1.908 28.211", "Si 1.924 9.614 29.587", "Si 1.938 11.531 30.966", "Si 3.855 7.686 32.285", "Si 1.922 9.616 18.680", "Si 1.923 11.542 20.039", "Si 3.847 7.690 21.402", "Si 3.847 9.617 22.761", "Si 5.773 5.765 24.128", "Si 5.775 7.696 25.483", "Si 0.002 3.836 26.849", "Si 0.001 5.767 28.201", "Si 1.923 1.901 29.579", "Si 1.928 3.847 30.904", "Si 3.872 0.005 32.345", "Si 5.771 1.918 18.679", "Si 5.771 3.842 20.041", "Si 7.696 11.542 21.398", "Si 7.696 1.914 22.763", "Si 1.921 9.619 24.119", "Si 1.923 11.538 25.488", "Si 3.843 7.698 26.831", "Si 3.843 9.607 28.213", "Si 5.761 5.772 29.539", "Si 5.775 7.672 30.925", "Si 7.695 3.896 32.238", "Si 5.772 5.767 18.680", "Si 5.772 7.691 20.041", "Si 7.696 3.840 21.403", "Si 7.696 5.765 22.763", "Si 1.922 1.913 24.123", "Si 1.921 3.838 25.482", "Si 3.847 11.536 26.853", "Si 3.846 1.913 28.212", "Si 5.768 9.608 29.574", "Si 5.761 11.537 30.927", "Si 7.689 7.646 32.308", "Si 5.771 9.616 18.679", "Si 5.771 11.542 20.038", "Si 7.696 7.691 21.402", "Si 7.696 9.619 22.759", "Si 1.921 5.765 24.123", "Si 1.918 7.695 25.477", "Si 3.844 3.836 26.844", "Si 3.842 5.775 28.182", "Si 5.775 1.917 29.570", "Si 5.760 3.863 30.905", "Si 7.678 11.518 32.282", "Si 3.830 5.750 33.620", "Si 5.869 1.981 35.017", "Si 5.734 3.862 36.501", "Si 0.124 11.241 37.838", "Si 3.899 9.591 33.672", "Si 5.705 5.711 35.012", "Si 5.696 7.583 36.441", "Si 7.649 4.513 37.838", "Si 3.860 1.950 33.712", "Si 5.806 9.567 35.093", "Si 5.909 0.021 36.325", "Si 0.091 7.155 37.721", "Si 0.005 5.739 33.724", "Si 1.812 1.990 34.929", "Si 1.864 3.818 36.444", "Si 3.823 0.622 37.142", "Si 7.676 9.575 33.644", "Si 1.980 5.737 35.074", "Si 1.965 7.712 36.377", "Si 3.824 2.926 37.617", "Si 7.666 1.963 33.528", "Si 1.930 9.582 34.946", "Si 1.792 0.007 36.178", "Si 3.771 7.650 37.939", "Ti 1.725 3.331 39.183", "Ti 4.665 9.131 40.071", "Si 3.154 7.198 40.528", "Si 3.262 5.378 38.974", "Si 2.482 4.306 41.379", "Ti 2.464 0.499 42.938", "Ti 5.565 6.344 43.834", "Si 4.046 4.374 44.209", "Si 4.740 5.311 41.680", "Si 3.982 2.467 42.602", "Ti 5.539 0.287 39.170", "Ti 0.909 6.141 40.026", "Si 6.990 4.340 40.477", "Si 7.066 2.334 39.066", "Si 6.293 1.379 41.383", "Ti 6.310 9.157 42.975", "Ti 1.717 3.456 43.843", "Si 0.180 1.515 44.238", "Si 0.859 2.430 41.706", "Si 0.127 11.156 42.688", "Ti 1.539 9.011 39.182", "Ti 4.736 3.364 40.068", "Si 3.208 1.419 40.447", "Si 3.116 11.001 39.068", "Si 2.390 10.050 41.391", "Ti 2.454 6.279 42.959", "Ti 5.562 0.557 43.862", "Si 4.027 10.153 44.234", "Si 4.690 11.066 41.708", "Si 3.981 8.251 42.633", "Ti 5.570 6.324 39.160", "Ti 0.888 0.459 40.163", "Si 7.080 10.033 40.670", "Si 6.706 9.175 38.554", "Si 6.286 7.250 41.322", "Ti 6.304 3.389 42.945", "Ti 1.711 9.206 43.854", "Si 0.184 7.255 44.225", "Si 0.868 8.129 41.669", "Si 0.132 5.358 42.611", "Si 3.283 1.521 45.115", "Ti 3.290 9.270 46.703", "Ti 6.403 3.544 47.595", "Si 4.872 1.588 47.964", "Si 5.558 2.528 45.438", "Si 4.819 11.232 46.355", "Si 4.126 10.286 48.872", "Ti 4.119 6.479 50.450", "Ti 7.243 0.750 51.350", "Si 5.714 10.343 51.711", "Si 6.411 11.287 49.181", "Si 5.654 8.439 50.104", "Si 4.971 7.536 52.580", "Ti 4.974 3.731 54.163", "Si 7.246 8.537 52.907", "Si 6.501 5.692 53.809", "Si 7.137 10.178 45.141", "Ti 7.141 6.381 46.703", "Ti 2.553 0.657 47.596", "Si 1.024 10.248 47.968", "Si 1.709 11.179 45.443", "Si 0.969 8.343 46.348", "Si 0.275 7.399 48.870", "Ti 0.271 3.592 50.449", "Ti 3.393 9.412 51.350", "Si 1.865 7.455 51.710", "Si 2.560 8.399 49.181", "Si 1.805 5.549 50.106", "Si 1.121 4.649 52.580", "Ti 1.124 0.843 54.163", "Si 3.396 5.649 52.907", "Si 2.651 2.805 53.809", "Si 3.284 7.298 45.125", "Ti 3.294 3.498 46.695", "Ti 6.403 9.315 47.602", "Si 4.873 7.357 47.967", "Si 5.558 8.289 45.449", "Si 4.818 5.463 46.340", "Si 4.127 4.511 48.867", "Ti 4.120 0.705 50.452", "Ti 7.243 6.523 51.352", "Si 5.715 4.566 51.711", "Si 6.410 5.513 49.181", "Si 5.655 2.664 50.102", "Si 4.971 1.762 52.580", "Ti 4.974 9.505 54.163", "Si 7.246 2.762 52.907", "Si 6.501 11.466 53.809", "Si 7.133 4.417 45.113", "Ti 7.140 0.613 46.700", "Ti 2.555 6.428 47.599", "Si 1.020 4.477 47.970", "Si 1.712 5.407 45.443", "Si 0.973 2.573 46.355", "Si 0.277 1.624 48.869", "Ti 0.271 9.368 50.449", "Ti 3.395 3.637 51.348", "Si 1.866 1.680 51.710", "Si 2.560 2.625 49.179", "Si 1.805 11.325 50.103", "Si 1.121 10.423 52.580", "Ti 1.124 6.618 54.163", "Si 3.396 11.424 52.907", "Si 2.651 8.579 53.809"], "doped": ["Si 1.613 9.619 7.847", "Si 1.961 11.544 9.133", "Si 3.882 7.694 10.494", "Si 3.847 9.618 11.855", "Si 5.772 5.768 13.216", "Si 5.776 7.693 14.579", "Si 7.701 3.843 15.941", "Si 7.703 5.767 17.304", "Si 1.613 1.920 7.848", "Si 1.961 3.844 9.133", "Si 3.882 11.543 10.494", "Si 3.847 1.919 11.855", "Si 5.772 9.618 13.217", "Si 5.776 11.542 14.579", "Si 7.702 7.692 15.941", "Si 7.703 9.617 17.304", "Si 1.613 5.769 7.847", "Si 1.961 7.694 9.133", "Si 3.882 3.844 10.494", "Si 3.847 5.768 11.855", "Si 5.772 1.918 13.217", "Si 5.776 3.843 14.579", "Si 7.702 11.542 15.942", "Si 7.703 1.918 17.304", "Si 5.462 9.619 7.848", "Si 5.810 11.544 9.133", "Si 0.032 7.694 10.493", "Si 7.696 9.618 11.855", "Si 1.922 5.768 13.216", "Si 1.926 7.693 14.579", "Si 3.852 3.843 15.941", "Si 3.853 5.767 17.304", "Si 5.462 1.920 7.848", "Si 5.811 3.844 9.133", "Si 0.032 11.543 10.493", "Si 7.697 1.919 11.855", "Si 1.922 9.618 13.217", "Si 1.926 11.542 14.579", "Si 3.852 7.692 15.941", "Si 3.853 9.617 17.303", "Si 5.462 5.769 7.848", "Si 5.810 7.694 9.133", "Si 0.032 3.844 10.494", "Si 7.696 5.769 11.854", "Si 1.923 1.919 13.217", "Si 1.926 3.843 14.578", "Si 3.852 11.542 15.941", "Si 3.853 1.918 17.303", "H 0.140 9.620 7.644", "H 2.180 9.619 6.474", "H 0.139 1.919 7.645", "H 2.179 1.920 6.475", "H 0.139 5.769 7.644", "H 2.180 5.769 6.474", "H 6.028 9.619 6.475", "H 3.989 9.619 7.646", "H 3.989 1.920 7.646", "H 6.028 1.920 6.474", "H 6.028 5.769 6.475", "H 3.989 5.769 7.647", "Si 1.929 1.918 18.666", "Si 1.931 3.842 20.030", "Si 3.856 11.542 21.390", "Si 3.858 1.916 22.755", "Si 5.783 9.617 24.113", "Si 5.783 11.537 25.481", "Si 7.712 7.697 26.845", "Si 7.712 9.620 28.216", "Si 1.947 5.774 29.561", "Si 1.936 7.689 30.945", "Si 3.860 3.823 32.276", "Si 1.929 5.767 18.667", "Si 1.930 7.691 20.029", "Si 3.856 3.842 21.393", "Si 3.858 5.767 22.757", "Si 5.783 1.915 24.119", "Si 5.786 3.839 25.484", "Si 7.708 11.537 26.842", "Si 0.015 1.908 28.207", "Si 1.939 9.616 29.584", "Si 1.954 11.532 30.966", "Si 3.875 7.692 32.292", "Si 1.929 9.616 18.667", "Si 1.931 11.542 20.028", "Si 3.856 7.690 21.392", "Si 3.857 9.617 22.752", "Si 5.784 5.765 24.121", "Si 5.787 7.695 25.478", "Si 0.015 3.838 26.846", "Si 0.017 5.768 28.201", "Si 1.937 1.900 29.576", "Si 1.944 3.842 30.906", "Si 3.890 0.007 32.346", "Si 5.778 1.918 18.665", "Si 5.780 3.842 20.029", "Si 7.704 11.542 21.388", "Si 7.706 1.915 22.754", "Si 1.931 9.619 24.112", "Si 1.934 11.539 25.481", "Si 3.855 7.698 26.827", "Si 3.857 9.608 28.208", "Si 5.775 5.772 29.537", "Si 5.790 7.673 30.924", "Si 7.708 3.889 32.237", "Si 5.778 5.767 18.666", "Si 5.780 7.692 20.029", "Si 7.705 3.841 21.392", "Si 7.706 5.766 22.754", "Si 1.932 1.914 24.116", "Si 1.934 3.839 25.476", "Si 3.859 11.536 26.846", "Si 3.860 1.913 28.208", "Si 5.781 9.609 29.572", "Si 5.777 11.537 30.927", "Si 7.703 7.651 32.307", "Si 5.778 9.616 18.666", "Si 5.779 11.542 20.026", "Si 7.705 7.691 21.391", "Si 7.706 9.619 22.750", "Si 1.931 5.766 24.116", "Si 1.930 7.695 25.472", "Si 3.856 3.837 26.840", "Si 3.855 5.775 28.181", "Si 5.788 1.917 29.566", "Si 5.775 3.862 30.902", "Si 7.695 11.517 32.282", "Si 3.839 5.749 33.618", "Si 5.891 1.966 35.037", "Si 5.750 3.872 36.484", "Si 0.251 11.230 37.924", "Si 3.930 9.599 33.683", "Si 5.721 5.715 34.996", "Si 5.711 7.578 36.433", "Si 7.640 4.472 37.866", "Si 3.884 1.949 33.718", "Si 5.837 9.585 35.119", "Si 5.950 0.028 36.398", "Si 0.091 7.166 37.723", "Si 0.019 5.739 33.711", "Si 1.832 1.986 34.930", "Si 1.859 3.819 36.440", "Si 3.840 0.657 37.141", "Si 7.696 9.580 33.650", "Si 1.985 5.739 35.071", "Si 1.971 7.711 36.378", "Si 3.831 2.965 37.600", "Si 7.682 1.958 33.534", "Si 1.954 9.583 34.946", "Si 1.817 0.002 36.180", "Si 3.785 7.632 37.926", "Ti 1.725 3.287 39.190", "Ti 4.642 9.140 40.045", "Si 3.146 7.194 40.515", "Si 3.252 5.366 38.977", "Si 2.480 4.298 41.369", "Ti 2.466 0.491 42.946", "Ti 5.560 6.343 43.825", "Si 4.042 4.379 44.205", "Si 4.736 5.308 41.671", "Si 3.972 2.461 42.616", "Ti 5.526 0.267 39.186", "Ti 0.898 6.123 40.011", "Si 6.993 4.308 40.475", "Si 7.049 2.305 39.066", "Si 6.276 1.373 41.400", "Ti 6.310 9.161 42.961", "Ti 1.716 3.457 43.850", "Si 0.177 1.512 44.237", "Si 0.817 2.471 41.725", "Si 0.124 11.158 42.684", "Ti 1.521 9.013 39.175", "Ti 4.723 3.349 40.076", "Si 3.225 1.389 40.457", "Si 3.056 11.004 39.023", "Si 2.385 10.053 41.380", "Ti 2.448 6.278 42.948", "Ti 5.560 0.552 43.863", "Si 4.025 10.149 44.234", "Si 4.682 11.056 41.714", "Si 3.982 8.246 42.628", "Ti 5.573 6.281 39.153", "W 0.872 0.481 40.230", "Si 7.102 10.003 40.650", "Si 6.685 9.162 38.533", "Si 6.281 7.246 41.303", "Ti 6.296 3.386 42.944", "Ti 1.707 9.213 43.843", "Si 0.181 7.257 44.218", "Si 0.860 8.128 41.653", "Si 0.122 5.362 42.604", "Si 3.283 1.518 45.122", "Ti 3.289 9.264 46.701", "Ti 6.401 3.545 47.591", "Si 4.870 1.588 47.962", "Si 5.556 2.525 45.437", "Si 4.817 11.231 46.352", "Si 4.125 10.284 48.869", "Ti 4.119 6.477 50.448", "Ti 7.241 0.750 51.349", "Si 5.714 10.342 51.711", "Si 6.409 11.286 49.178", "Si 5.652 8.440 50.100", "Si 4.971 7.536 52.580", "Ti 4.974 3.731 54.163", "Si 7.246 8.537 52.907", "Si 6.501 5.692 53.809", "Si 7.136 10.172 45.137", "Ti 7.140 6.381 46.699", "Ti 2.550 0.656 47.597", "Si 1.022 10.246 47.967", "Si 1.711 11.175 45.443", "Si 0.967 8.345 46.345", "Si 0.274 7.399 48.866", "Ti 0.270 3.592 50.448", "Ti 3.393 9.411 51.349", "Si 1.865 7.455 51.710", "Si 2.558 8.397 49.182", "Si 1.802 5.551 50.104", "Si 1.121 4.649 52.580", "Ti 1.124 0.843 54.163", "Si 3.396 5.649 52.907", "Si 2.651 2.805 53.809", "Si 3.282 7.300 45.114", "Ti 3.290 3.499 46.691", "Ti 6.402 9.314 47.596", "Si 4.873 7.355 47.963", "Si 5.558 8.286 45.441", "Si 4.818 5.461 46.335", "Si 4.125 4.511 48.863", "Ti 4.119 0.705 50.450", "Ti 7.241 6.525 51.350", "Si 5.714 4.567 51.711", "Si 6.409 5.513 49.179", "Si 5.653 2.664 50.102", "Si 4.971 1.762 52.580", "Ti 4.974 9.505 54.163", "Si 7.246 2.762 52.907", "Si 6.501 11.466 53.809", "Si 7.131 4.413 45.110", "Ti 7.139 0.611 46.696", "Ti 2.553 6.430 47.594", "Si 1.019 4.479 47.968", "Si 1.706 5.411 45.439", "Si 0.969 2.572 46.357", "Si 0.274 1.624 48.867", "Ti 0.269 9.367 50.448", "Ti 3.394 3.638 51.346", "Si 1.865 1.680 51.710", "Si 2.558 2.624 49.180", "Si 1.802 11.325 50.103", "Si 1.121 10.423 52.580", "Ti 1.124 6.618 54.163", "Si 3.396 11.424 52.907", "Si 2.651 8.579 53.809"]}, "run_times": ["r²SCAN relaxation in our DFT code, 11 runs (254 to 255 atoms): 354 to 650 s each on 16 vCPUs (AMD EPYC).", "search of the dopant's sites with the learned potential PET-MAD (254 atoms): 1,339 s on 16 vCPUs (AMD EPYC).", "r²SCAN single point in our DFT code, 11 runs (2 to 254 atoms): 3 to 870 s each on 16 vCPUs (AMD EPYC).", "r²SCAN single point in our DFT code, 10 runs (254 to 508 atoms): 306 to 849 s each on 32 vCPUs (AMD EPYC).", "run in our DFT code that needed a larger machine (255 atoms): 517 s on 16 vCPUs (AMD EPYC).", "HSE06 single point in our DFT code, 8 runs (254 atoms): 157 to 574 s each on 32 vCPUs (AMD EPYC).", "r²SCAN relaxation in our DFT code, 3 runs (508 atoms): 870 to 958 s each on 32 vCPUs (AMD EPYC).", "r²SCAN band edges of a bulk crystal in our DFT code, 2 runs (2 atoms): 5 s each on 16 vCPUs (AMD EPYC).", "HSE06 band edges of a bulk crystal in our DFT code (2 atoms): 7 s on 16 vCPUs (AMD EPYC)."]}